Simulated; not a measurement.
{"film": "hydrogenated amorphous silicon nitride (SiN:H) with 20% H", "guest": "Y", "method": "Plane-wave PAW DFT in our DFT code, at Γ, in fixed periodic cells with one added atom of the guest. Many starts were proposed by a learned potential, and r²SCAN found every structure here, with a cutoff of 330 eV, coarse grids and a held total spin. Energies are single points at those structures, with a free spin and the program's search for lower electronic states, in r²SCAN, r²SCAN+rVV10 and PBEsol at 570 eV, and in HSE06 and DD-PBE0 at 510 eV. (The cutoffs are smooth, and the program's warnings quote their upper ends, 10% higher.) Another method may prefer another site, spin or path than r²SCAN's. DD-PBE0 is PBE0 with 1/ε∞ of exact exchange, here 0.28. A full shell with a wide gap was tested for a magnetic state only in r²SCAN. There is no spin–orbit coupling, and no thermal or zero-point term. A cell's highest filled and lowest empty Kohn–Sham levels are given where they lie at the guest, shifted for its images, which can put them outside the gap.", "cells": "The film is modelled by 5 periodic cells, with no surface, which were chosen from 12 for a low energy and a wide gap. Each was built from chosen groups, with no dangling bond, by Wooten, Winer and Weaire's bond switching on our own rough springs, at a chosen 2.5 g/cm³, so its chemistry is assumed, and a deposited film has more defects. The learned potential PET-MAD-S 1.6 then relaxed each, with or without a brief anneal, and kept whichever of 40 or more local disturbances lowered it, and r²SCAN+rVV10 relaxed it to zero stress. This record uses 4 of them. Once relaxed, the fourth has one twofold N.", "check_against_measurements": "We found no measured energy of solution or charge level to check these against. Ten ions' bonds in silica, two silicate glasses and As₂Se₃ were a mean of 3.7% from those in X-ray absorption, and mostly too long, which missed our mark of 3%. The measured ions have compensating charges nearby, which these lack, and six are in a glass of another composition.", "known_errors": "Cells scatter by a median 0.14 eV, and in 10 trials another seed's first search moved the stablest energy by a mean of 0.15 eV (each about 6% of a typical one), and at worst by 0.65 eV. In cells four times as large, 9 energies at charge +1 moved by a mean of 0.02 eV (about 1%), 16 at +2 by 0.10 eV (2%), and 10 at higher charges by 0.25 eV (5%), and at worst by 0.53 eV. About a tenth of charged sites have a potential that is centred away from the guest, and can be further off. VASP's r²SCAN, at the same structures, differed from 21 energies of solution by a mean of 0.04 eV (1.5%). A search twice as hard found a site over 0.1 eV lower for 16 of 81 charges, and ended that much higher for 3. Real films have rarer and deeper sites, and other defects, than a few small cells do, and their density may differ.", "film_alone": {"atoms_in_a_cell": {"Si": 44, "N": 62, "H": 26}, "density_g_per_cm3": 2.55, "r²SCAN_permittivity_at_Γ_as_a_median_of_three_cells": {"static": 6.71, "optical": 3.53}, "gap_at_Γ_eV": {"r²SCAN": 4.3, "r²SCAN+rVV10": 4.19, "PBEsol": 3.71, "HSE06": 5.17, "DD-PBE0": 6.19}, "flaws_summed_over_these_cells": {"N with 4 bonds": 1, "N with 2 bonds": 1}}, "definitions": "An energy of solution is that of moving one atom from its own crystal (hcp Y, relaxed in each semilocal method on a dense mesh), or from the vacuum, to the lowest site found in a cell. Any electrons go to or from the middle of that method's gap. A real contact sets another Fermi level, and each eV higher adds the charge × 1 eV, so a negative energy needn't mean that the metal dissolves. A charge is the whole cell's, and needn't be the guest's oxidation state. Its images are corrected by Kumagai and Oba's scheme. Charges from 0 to +3 were tried. A learned potential relaxed over 100 starts in a cell, in its voids and its bonds, and at each charge r²SCAN relaxed the lowest few and some others. In cell 4 r²SCAN also started from low sites found there for V. The guest replaces no atom, so a slow reaction with the film could end lower. A charge has values only if r²SCAN leaves no loose electron, hole or spin in the film in at least half of the cells, though the film's own bonds may take up or give a pair of electrons. A level under 0 or over the gap lies in a band. Two of the film's atoms count as bonded up to 0.33 Å over their covalent radii's sum, unless both are Si, Ge, B or P and they share two or more N, O or C neighbours. A bond is listed as broken or made only if their distance also changes by over 0.5 Å, and a metal's contacts with metals, Si or Ge aren't listed.", "stablest_charge_at_mid-gap": {"r²SCAN": "+1", "r²SCAN+rVV10": "+1", "PBEsol": "+1", "HSE06": "+1", "DD-PBE0": "+1"}, "its_mean_energy_of_solution_eV": {"from_its_crystal": {"r²SCAN": -2.39, "r²SCAN+rVV10": -2.64, "PBEsol": -2.19}, "from_the_free_atom": {"r²SCAN": -6.51, "r²SCAN+rVV10": -6.97, "PBEsol": -6.8, "HSE06": -6.34, "DD-PBE0": -6.41}}, "references'_moments_μB": {"the_free_atom": 1.0, "an_atom_of_its_crystal": {"r²SCAN": 0.7, "r²SCAN+rVV10": 0.6, "PBEsol": 0.0}}, "mean_charge_levels_over_the_valence_edge_eV": {"r²SCAN": {"+3/+1": 0.92, "+1/0": 3.18}, "r²SCAN+rVV10": {"+3/+1": 0.93, "+1/0": 3.15}, "PBEsol": {"+3/+1": 0.84, "+1/0": 2.91}, "HSE06": {"+3/+1": 1.6, "+1/0": 3.88}, "DD-PBE0": {"+3/+1": 2.14, "+1/0": 4.44}}, "methods_agree_on": {"the_stablest_charge": true, "the_sign_from_its_crystal": true, "the_sign_from_the_free_atom": true}, "by_charge": {"0": {"mean_from_its_crystal_eV": {"r²SCAN": -1.37, "r²SCAN+rVV10": -1.59, "PBEsol": -1.14}, "mean_from_the_free_atom_eV": {"r²SCAN": -5.48, "r²SCAN+rVV10": -5.92, "PBEsol": -5.75, "HSE06": -5.04, "DD-PBE0": -5.06}, "r²SCAN_lowest_sites": {"cell 1": {"from_its_crystal_eV": -1.52, "film's_bonds_changed": {"broken": {"Si–N": 1, "N–H": 1}, "made": {"Si–H": 1}}, "neighbours_Å": "N 2.54, N 2.59, N 2.64, N 2.69, N 2.70, N 2.73, N 2.76", "guest's_Bader_charge_e": 1.68, "cell's_moment_μB": 1.0, "guest's_Hirshfeld_moment_μB": 0.63, "highest_filled_level": {"over_the_film's_valence_edge_eV": 3.25, "share_on_the_guest": 0.58}, "atoms_within_3.6_Å_of_the_guest_xyz": "N 0.14 0.88 -2.38; N 2.25 1.28 0.04; N -1.49 -0.63 2.09; N 1.04 1.02 2.25; N -1.67 -1.29 -1.68; N -0.38 -2.64 0.58; N -1.41 1.91 1.40; H 2.74 0.73 -0.66; H -1.08 -2.05 -2.04; Si -1.30 0.09 -2.81; H -0.64 -3.02 -0.33; Si 0.10 2.43 2.07; Si -1.83 -2.21 1.43; Si -2.57 0.73 1.84; H -1.82 2.61 0.79; Si 2.66 0.97 1.75; H 0.92 0.80 3.26; Si 1.86 2.93 -0.41; H -3.40 0.50 0.65; N 0.65 3.36 0.76"}, "cell 2": {"from_its_crystal_eV": -1.1, "film's_bonds_changed": {"broken": {"Si–N": 1, "N–H": 1}, "made": {"Si–H": 1}}, "neighbours_Å": "H 1.98, N 2.21, N 2.42, N 2.57, N 2.67, N 2.86, N 3.01, N 3.06", "guest's_Bader_charge_e": 2.14, "cell's_moment_μB": 1.0, "guest's_Hirshfeld_moment_μB": 0.02, "highest_filled_level": {"over_the_film's_valence_edge_eV": 2.38, "share_on_the_guest": 0.01}, "atoms_within_3.6_Å_of_the_guest_xyz": "H -0.32 -1.26 -1.49; N 0.22 2.10 0.62; N 1.84 -1.45 -0.59; N 0.99 0.79 -2.23; N -2.48 -0.97 0.14; H 2.50 -0.76 -0.95; N 2.12 0.55 1.84; N -1.01 -1.96 2.04; Si 0.87 -2.13 -1.99; N -2.56 1.59 0.54; H 2.83 0.59 1.10; Si 1.42 2.19 1.79; N -2.46 0.40 -2.04; Si -3.18 0.18 1.26; Si 1.22 2.47 -2.10; Si -0.55 3.44 -0.07; Si -2.91 -1.18 -1.55; Si -2.78 1.83 -1.17"}, "cell 3": {"from_its_crystal_eV": -0.71, "film's_bonds_changed": {"broken": {"Si–N": 3}, "made": {"Si–Si": 1}}, "neighbours_Å": "N 2.22, N 2.25, N 2.28, N 2.59, N 2.68, H 2.68, N 2.89", "guest's_Bader_charge_e": 2.15, "cell's_moment_μB": 1.0, "guest's_Hirshfeld_moment_μB": 0.02, "highest_filled_level": {"over_the_film's_valence_edge_eV": 2.09, "share_on_the_guest": 0.01}, "atoms_within_3.6_Å_of_the_guest_xyz": "N 1.79 0.24 1.29; N -0.35 2.17 -0.45; N -1.50 0.52 1.63; N 0.84 0.88 -2.29; N -2.05 -0.96 -1.43; H -1.26 -1.41 -1.90; H 1.64 0.16 2.29; H -2.20 -1.17 1.41; H -1.15 0.54 2.59; N 2.26 -1.18 -1.37; H -0.19 -2.94 -0.35; Si -0.49 2.96 1.07; Si 0.46 2.56 -1.85; Si 2.49 0.44 -2.02; N -2.53 -2.10 1.12; N 0.09 -1.74 -3.01; Si 0.04 -0.06 -3.53; Si 3.36 0.73 0.91"}, "cell 4": {"from_its_crystal_eV": -2.14, "film's_bonds_changed": {"broken": {"Si–N": 3, "Si–H": 1}, "made": {"Si–N": 2, "Si–H": 1}}, "neighbours_Å": "H 2.17, N 2.24, N 2.52, N 2.55, N 2.65, Si 2.84", "guest's_Bader_charge_e": 1.83, "cell's_moment_μB": 1.0, "guest's_Hirshfeld_moment_μB": 0.36, "highest_filled_level": {"over_the_film's_valence_edge_eV": 2.36, "share_on_the_guest": 0.24}, "lowest_empty_level": {"over_the_film's_valence_edge_eV": 3.69, "share_on_the_guest": 0.24}, "atoms_within_3.6_Å_of_the_guest_xyz": "H -1.11 0.78 -1.69; N 1.70 1.40 0.43; N -1.58 -1.59 1.15; N 0.65 0.30 2.45; N 0.87 -2.16 1.25; Si 2.08 -1.05 -1.62; H -2.37 -1.59 0.51; Si -0.10 1.91 -2.33; Si 2.12 1.20 2.02; Si -0.60 -2.98 0.91; H 1.78 -2.50 0.96; Si 0.95 -1.35 2.76; N 0.21 3.09 -1.05; Si 1.66 2.91 -0.14; N -0.76 -3.32 -0.81"}}}, "+1": {"mean_from_its_crystal_eV": {"r²SCAN": -2.39, "r²SCAN+rVV10": -2.64, "PBEsol": -2.19}, "mean_from_the_free_atom_eV": {"r²SCAN": -6.51, "r²SCAN+rVV10": -6.97, "PBEsol": -6.8, "HSE06": -6.34, "DD-PBE0": -6.41}, "r²SCAN_lowest_sites": {"cell 1": {"from_its_crystal_eV": -2.35, "charge_correction_in_that_eV": 0.31, "film's_bonds_changed": {"broken": {"Si–N": 1, "N–H": 1}, "made": {"Si–H": 1}}, "neighbours_Å": "N 2.48, N 2.49, N 2.53, N 2.61, N 2.63, N 2.74, N 2.74", "guest's_Bader_charge_e": 2.2, "cell's_moment_μB": 0, "lowest_empty_level": {"over_the_film's_valence_edge_eV": 2.84, "share_on_the_guest": 0.62}, "atoms_within_3.6_Å_of_the_guest_xyz": "N 2.18 1.18 -0.02; N 0.07 0.81 -2.35; N 0.97 0.93 2.14; N -1.45 1.77 1.24; N -1.51 -0.70 2.03; N -1.73 -1.29 -1.68; N -0.39 -2.66 0.52; H 2.74 0.70 -0.73; H -1.09 -2.03 -1.98; Si 0.03 2.36 2.00; H -0.64 -3.06 -0.38; Si -1.37 0.04 -2.86; H -1.87 2.50 0.67; Si -2.63 0.64 1.80; Si -1.86 -2.28 1.37; Si 2.62 0.91 1.72; H 0.79 0.71 3.15; N 0.59 3.28 0.69; Si 1.81 2.87 -0.47; H -3.44 0.38 0.59"}, "cell 2": {"from_its_crystal_eV": -2.46, "charge_correction_in_that_eV": 0.3, "film's_bonds_changed": {"broken": {"Si–N": 2, "N–H": 1}, "made": {"Si–N": 2, "Si–H": 1}}, "neighbours_Å": "N 2.15, H 2.23, N 2.33, N 2.66, N 2.70, N 2.73, N 2.91", "guest's_Bader_charge_e": 2.16, "cell's_moment_μB": 0, "atoms_within_3.6_Å_of_the_guest_xyz": "N 0.47 1.91 0.86; H -0.15 -2.20 0.29; N 1.26 0.61 -1.86; N 1.97 -1.74 -0.41; N -2.20 0.17 -1.56; N -2.36 -1.26 0.54; H 2.61 -0.99 -0.71; N -2.42 1.23 1.04; Si -1.37 -2.53 1.05; Si -2.65 1.58 -0.64; N 2.32 0.37 2.16; Si 1.60 1.97 2.11; H -2.07 0.38 -2.54; Si -0.43 3.25 0.39; Si -2.78 -1.42 -1.13; N -1.48 2.83 -0.92; H 3.05 0.40 1.44; N -0.73 -2.13 2.58; Si 0.81 -0.14 -3.33; N 0.30 -1.76 -2.96; Si 1.33 -2.65 -1.78; Si 1.91 2.09 -2.22"}, "cell 3": {"from_its_crystal_eV": -1.81, "charge_correction_in_that_eV": 0.29, "film's_bonds_changed": {"broken": {"Si–N": 2}, "made": {"Si–Si": 1}}, "neighbours_Å": "N 2.21, N 2.25, N 2.54, N 2.62, H 2.63, N 2.64, N 2.75", "cell's_moment_μB": 0, "lowest_empty_level": {"over_the_film's_valence_edge_eV": 3.44, "share_on_the_guest": 0.36}, "atoms_within_3.6_Å_of_the_guest_xyz": "N 1.70 0.30 1.38; N -0.48 2.14 -0.47; N 0.79 0.92 -2.23; N -1.37 1.31 1.81; H -1.35 -1.34 -1.81; N -2.12 -0.87 -1.31; N 2.18 -1.11 -1.26; H -0.28 -2.79 -0.25; H 1.56 0.18 2.38; H -2.37 -1.06 1.50; Si -0.64 2.84 1.05; Si 2.44 0.49 -1.94; Si 0.37 2.60 -1.82; H -1.12 1.18 2.78; N 0.02 -1.69 -2.91; Si -0.03 -0.02 -3.46; N -2.55 -2.01 1.24; Si 3.28 0.79 1.01; N 3.19 1.41 -0.67"}, "cell 4": {"from_its_crystal_eV": -2.96, "charge_correction_in_that_eV": 0.34, "film's_bonds_changed": {"broken": {"Si–N": 3, "Si–H": 1}, "made": {"Si–N": 2, "Si–H": 1}}, "neighbours_Å": "N 2.21, H 2.27, N 2.43, N 2.47, N 2.53, Si 2.85", "guest's_Bader_charge_e": 1.99, "cell's_moment_μB": 0, "highest_filled_level": {"over_the_film's_valence_edge_eV": 0.54, "share_on_the_guest": 0.18}, "lowest_empty_level": {"over_the_film's_valence_edge_eV": 2.98, "share_on_the_guest": 0.38}, "atoms_within_3.6_Å_of_the_guest_xyz": "N 1.63 1.46 0.32; H -0.39 0.79 -2.09; N -1.58 -1.51 1.07; N 0.64 0.36 2.35; N 0.87 -2.07 1.16; Si 2.08 -1.00 -1.68; H -2.38 -1.53 0.43; Si -0.60 -2.92 0.83; H 1.78 -2.40 0.87; Si 2.11 1.28 1.92; Si 0.96 -1.28 2.70; Si -0.10 2.21 -2.55; N 0.19 3.18 -1.16; Si 1.66 2.98 -0.23; N -0.76 -3.22 -0.90"}}}, "+2": {"mean_from_its_crystal_eV": {"r²SCAN": -0.53, "r²SCAN+rVV10": -0.85, "PBEsol": -0.44}, "mean_from_the_free_atom_eV": {"r²SCAN": -4.64, "r²SCAN+rVV10": -5.18, "PBEsol": -5.05, "HSE06": -4.59, "DD-PBE0": -4.68}, "r²SCAN_lowest_sites": {"cell 1": {"from_its_crystal_eV": 0.4, "charge_correction_in_that_eV": 1.12, "film's_bonds_changed": {"broken": {"Si–N": 1, "N–H": 1}, "made": {"Si–H": 1}}, "neighbours_Å": "N 2.46, N 2.47, N 2.61, N 2.62, N 2.63, N 2.71, N 2.73", "guest's_Bader_charge_e": 2.21, "cell's_moment_μB": 1.0, "atoms_within_3.6_Å_of_the_guest_xyz": "N 0.08 0.83 -2.32; N 2.16 1.20 0.04; N -1.42 1.78 1.27; N -1.50 -0.68 2.04; N 0.97 0.95 2.25; N -0.38 -2.63 0.53; N -1.72 -1.25 -1.71; H 2.72 0.70 -0.66; H -1.06 -1.99 -1.97; H -0.62 -3.05 -0.36; Si 0.04 2.38 2.05; Si -1.37 0.11 -2.86; H -1.83 2.51 0.69; Si -1.86 -2.27 1.38; Si -2.63 0.67 1.82; Si 2.63 0.93 1.76; Si 1.81 2.90 -0.42; N 0.62 3.31 0.75; H 0.97 0.72 3.26; H -3.44 0.41 0.61"}, "cell 2": {"from_its_crystal_eV": -0.39, "charge_correction_in_that_eV": 1.11, "film's_bonds_changed": {"broken": {"Si–N": 1}}, "neighbours_Å": "N 2.17, N 2.53, N 2.57, N 2.83, N 2.85, N 2.87, N 2.88, N 3.05", "guest's_Bader_charge_e": 2.19, "cell's_moment_μB": 1.0, "guest's_Hirshfeld_moment_μB": 0.03, "highest_filled_level": {"over_the_film's_valence_edge_eV": 1.05, "share_on_the_guest": 0.03}, "lowest_empty_level": {"over_the_film's_valence_edge_eV": 2.7, "share_on_the_guest": 0.3}, "atoms_within_3.6_Å_of_the_guest_xyz": "N 0.40 2.09 0.45; N -2.33 -0.98 0.05; N 1.95 -1.45 -0.84; N 1.27 0.91 -2.36; N -0.85 -1.91 1.95; N -2.36 1.57 0.47; N 2.26 0.55 1.70; H 2.67 -0.79 -1.11; N -2.19 0.40 -2.08; H 2.23 0.65 -2.13; Si 1.59 2.19 1.65; H 2.98 0.59 0.97; Si -3.05 0.18 1.19; Si -2.60 1.84 -1.24; Si -2.77 -1.16 -1.63; Si 1.26 -2.37 -2.23; Si -0.40 3.47 -0.16; Si -2.31 -2.46 0.97; N 2.01 -2.16 1.99"}, "cell 3": {"from_its_crystal_eV": -0.47, "charge_correction_in_that_eV": 1.11, "film's_bonds_changed": {"broken": {"Si–N": 1}}, "neighbours_Å": "N 2.30, H 2.49, N 2.49, N 2.51, N 2.54, N 2.61, H 2.61, N 2.68, N 3.02", "guest's_Bader_charge_e": 2.1, "cell's_moment_μB": 1.0, "guest's_Hirshfeld_moment_μB": 0.09, "highest_filled_level": {"over_the_film's_valence_edge_eV": 0.55, "share_on_the_guest": 0.06}, "lowest_empty_level": {"over_the_film's_valence_edge_eV": 2.24, "share_on_the_guest": 0.26}, "atoms_within_3.6_Å_of_the_guest_xyz": "N 1.95 -0.71 1.00; H 0.31 0.50 -2.42; N -0.38 -1.38 2.04; N 1.46 -1.39 -1.49; N 0.55 2.22 1.10; N -1.40 2.12 -0.57; H -1.70 0.06 -1.98; N -2.24 0.43 1.39; H 1.02 -2.29 -1.68; N -2.27 -1.99 0.00; Si 2.71 -1.47 -0.28; Si -0.04 3.11 -0.24; Si 1.40 -1.53 2.34; Si -1.32 -0.08 2.85; Si 2.28 1.89 1.05; Si 1.43 -0.35 -2.87; Si -1.21 -2.71 1.30; Si -1.92 1.54 -2.12; Si -2.43 2.08 0.90; N -0.17 1.11 3.31; Si -3.34 -0.78 0.74; N 1.12 3.01 -1.49"}, "cell 4": {"from_its_crystal_eV": -1.66, "charge_correction_in_that_eV": 1.13, "film's_bonds_changed": {"broken": {"Si–N": 3, "Si–H": 1}, "made": {"Si–N": 2, "Si–H": 1}}, "neighbours_Å": "N 2.19, H 2.25, N 2.40, N 2.42, N 2.48, Si 3.09", "guest's_Bader_charge_e": 2.05, "cell's_moment_μB": 1.0, "guest's_Hirshfeld_moment_μB": 0.26, "highest_filled_level": {"over_the_film's_valence_edge_eV": -0.55, "share_on_the_guest": 0.18}, "lowest_empty_level": {"over_the_film's_valence_edge_eV": 1.28, "share_on_the_guest": 0.25}, "atoms_within_3.6_Å_of_the_guest_xyz": "N 1.64 1.44 0.28; H -0.37 0.78 -2.08; N -1.57 -1.49 1.04; N 0.62 0.38 2.31; N 0.87 -2.04 1.11; H -2.38 -1.50 0.40; Si -0.60 -2.90 0.80; Si 2.26 -1.07 -1.82; Si 2.10 1.28 1.88; H 1.79 -2.39 0.86; Si 0.95 -1.27 2.67; Si -0.14 2.21 -2.56; N 0.17 3.17 -1.17; N -0.76 -3.19 -0.94; Si 1.65 2.98 -0.26; Si -0.63 1.08 3.36"}}}, "+3": {"mean_from_its_crystal_eV": {"r²SCAN": 0.06, "r²SCAN+rVV10": -0.31, "PBEsol": -0.15}, "mean_from_the_free_atom_eV": {"r²SCAN": -4.05, "r²SCAN+rVV10": -4.65, "PBEsol": -4.77, "HSE06": -4.37, "DD-PBE0": -4.5}, "r²SCAN_lowest_sites": {"cell 1": {"from_its_crystal_eV": 0.91, "charge_correction_in_that_eV": 2.42, "film's_bonds_changed": "none", "neighbours_Å": "N 2.33, N 2.36, N 2.37, N 2.46, N 2.60, N 2.73, N 2.80, N 2.92", "guest's_Bader_charge_e": 2.17, "cell's_moment_μB": 0, "lowest_empty_level": {"over_the_film's_valence_edge_eV": 2.12, "share_on_the_guest": 0.43}, "atoms_within_3.6_Å_of_the_guest_xyz": "N -0.05 1.88 1.38; N -2.12 0.78 -0.69; N -0.14 -2.20 0.86; N 1.94 -1.36 -0.65; H -1.96 0.35 -1.61; N 2.05 1.58 -0.31; N -0.19 2.30 -1.47; N 1.18 -0.48 2.50; Si 0.74 2.71 0.00; N -1.53 -0.45 2.44; Si -0.18 -1.57 2.52; H 1.87 -1.66 -1.63; Si 1.48 -2.61 0.44; Si 0.96 1.24 2.74; Si -1.90 2.50 -0.99; H 2.00 0.75 -2.82"}, "cell 2": {"from_its_crystal_eV": -0.11, "charge_correction_in_that_eV": 2.27, "film's_bonds_changed": "none", "neighbours_Å": "N 2.40, N 2.51, N 2.52, N 2.60, N 2.81, N 2.86, N 2.89, N 3.05", "guest's_Bader_charge_e": 2.23, "cell's_moment_μB": 0, "lowest_empty_level": {"over_the_film's_valence_edge_eV": 1.82, "share_on_the_guest": 0.59}, "atoms_within_3.6_Å_of_the_guest_xyz": "N 0.67 2.31 0.03; N 1.97 -1.44 -0.61; N -2.32 -0.92 0.33; N 1.28 0.86 -2.09; N -2.13 0.46 -1.77; N 2.17 0.63 1.76; N -2.26 1.63 0.77; H 2.71 -0.80 -0.90; H 2.25 0.59 -1.94; N -0.89 -1.88 2.23; Si 1.55 2.27 1.60; H 2.95 0.64 1.08; Si -2.79 -1.10 -1.35; Si 1.27 -2.38 -1.97; Si -3.00 0.24 1.49; Si -2.61 1.91 -0.94; Si 1.37 2.57 -1.72; H -1.97 0.65 -2.76; N 0.30 -3.37 -0.95; N 0.30 -1.48 -3.17; Si -2.33 -2.39 1.26"}, "cell 3": {"from_its_crystal_eV": -0.56, "charge_correction_in_that_eV": 2.17, "film's_bonds_changed": {"broken": {"Si–N": 1}, "made": {"Si–N": 2}}, "neighbours_Å": "N 2.29, N 2.45, N 2.52, N 2.56, N 2.58, H 2.60, H 2.63, N 2.65, N 3.06", "guest's_Bader_charge_e": 2.15, "cell's_moment_μB": 0, "lowest_empty_level": {"over_the_film's_valence_edge_eV": 2.23, "share_on_the_guest": 0.41}, "atoms_within_3.6_Å_of_the_guest_xyz": "N 1.96 -0.72 0.95; N -0.39 -1.41 1.97; N 1.43 -1.40 -1.53; N 0.48 2.24 1.16; N -1.41 2.09 -0.59; H 0.30 0.48 -2.54; H -1.67 0.04 -2.03; N -2.25 0.39 1.34; H 0.97 -2.29 -1.70; N -2.28 -2.03 -0.07; Si -0.06 3.08 -0.23; Si 1.39 -1.58 2.27; Si 2.70 -1.49 -0.33; Si -1.35 -0.14 2.81; Si -1.22 -2.73 1.23; Si -1.90 1.52 -2.17; Si 1.42 -0.39 -2.92; Si -2.47 2.03 0.85; N 1.11 2.94 -1.48; N -0.20 1.05 3.32; Si -3.35 -0.81 0.67"}, "cell 4": {"from_its_crystal_eV": 0.01, "charge_correction_in_that_eV": 2.27, "film's_bonds_changed": "none", "neighbours_Å": "N 2.40, N 2.43, N 2.56, N 2.57, N 2.67, N 2.67, N 2.97, N 2.99, N 3.20", "guest's_Bader_charge_e": 2.22, "cell's_moment_μB": 0, "lowest_empty_level": {"over_the_film's_valence_edge_eV": 2.0, "share_on_the_guest": 0.61}, "atoms_within_3.6_Å_of_the_guest_xyz": "N 2.09 1.09 0.44; N -1.02 -1.24 -1.82; N 0.91 1.68 -1.70; N -1.28 2.19 -0.38; N -0.35 -2.64 0.27; N -2.67 -0.06 -0.10; H -0.99 -0.56 -2.60; N 1.16 -1.54 2.26; N 0.53 0.99 2.77; H -1.29 2.77 0.46; Si -0.33 -2.45 1.98; N -1.69 -1.37 2.35; Si 1.73 1.93 1.98; Si -2.71 -1.25 -1.34; H 1.19 1.50 -2.67; Si -2.85 1.53 -0.76; Si -0.31 2.85 -1.69; Si -2.95 -0.31 1.65; Si 2.39 2.25 -0.94; Si 1.20 -3.26 -0.39; H -0.24 1.53 3.16"}}}}, "notes_on_the_results": {"doubts": ["At charge +2 in cell 1, in r²SCAN, r²SCAN+rVV10, PBEsol, HSE06 and DD-PBE0, a hole lies in the film, or in a new bond between its anions."]}, "run_times": ["the guest's starting places, by geometry alone, 4 runs: 13 to 16 s each on 4 vCPUs (AMD EPYC).", "relaxations with a learned potential, and not DFT, 32 runs (133 atoms): 4 to 65 s each on one shared H100.", "relaxations at each charge, in r²SCAN at the searches' cutoff, in our DFT code, 4 runs (133 atoms): 113 to 135 s each on one H200.", "single points in r²SCAN, then r²SCAN+rVV10, then PBEsol, with the search for lower states, in our DFT code, 20 runs (132 to 133 atoms): 40 to 506 s each on 8 vCPUs (AMD EPYC, AMD EPYC 9755, Intel Xeon).", "single points in HSE06, then DD-PBE0, with the search for lower states, in our DFT code, 8 runs (132 to 133 atoms): 13 to 29 s each on one H200.", "relaxations of the film with the guest taken out, in r²SCAN at the searches' cutoff, in our DFT code, 7 runs (132 atoms): 259 to 1,093 s each on 4 vCPUs (AMD EPYC, AMD EPYC 9755, Intel Xeon).", "single points in r²SCAN, with the search for lower states, in our DFT code, 7 runs (132 atoms): 80 to 748 s each on 8 vCPUs (AMD EPYC, AMD EPYC 9755).", "relaxations at each charge, in r²SCAN at the searches' cutoff, in our DFT code, 5 runs (133 atoms): 137 to 1,648 s each on 4 vCPUs (AMD EPYC 9755, Intel Xeon).", "single points in HSE06, then DD-PBE0, with the search for lower states, in our DFT code, 6 runs (133 atoms): 21 to 31 s each on one H100.", "single points in HSE06, then DD-PBE0, with the search for lower states, in our DFT code, 6 runs (133 atoms): 279 to 653 s each on 16 vCPUs (AMD EPYC, Intel Xeon).", "the free atom in r²SCAN, in our DFT code (1 atoms): 145 s on 8 vCPUs (AMD EPYC).", "the free atom in r²SCAN+rVV10, in our DFT code (1 atoms): 207 s on 8 vCPUs (AMD EPYC).", "the free atom in PBEsol, in our DFT code (1 atoms): 84 s on 8 vCPUs (AMD EPYC).", "the free atom in HSE06, in our DFT code (1 atoms): 171 s on 8 vCPUs (AMD EPYC).", "the free atom in DD-PBE0, in our DFT code (1 atoms): 162 s on 8 vCPUs (AMD EPYC).", "the guest's own crystal, relaxed in r²SCAN, in our DFT code (2 atoms): 64 s on 8 vCPUs (AMD EPYC).", "the guest's own crystal, relaxed in r²SCAN+rVV10, in our DFT code (2 atoms): 63 s on 8 vCPUs (AMD EPYC).", "the guest's own crystal, relaxed in PBEsol, in our DFT code (2 atoms): 26 s on 8 vCPUs (AMD EPYC)."]}